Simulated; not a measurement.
{"formula": "TaAl14", "space_group": "P4_2/mnm", "property": "electric field gradients and quadrupole couplings", "method": {"name": "r²SCAN", "program": "dft", "known_error": "In our tests on 74 crystals, 83 quadrupole couplings of various elements lay typically 10% from the measured ones, and within 25% four times in five, though small ones can be far off."}, "notes": ["The gradients are for atoms at rest. Vzz is the tensor's principal value of largest size. A coupling is the size of eQVzz/h, for the isotope's tabulated quadrupole moment Q (Stone, IAEA, INDC(NDS)-0833, 2021). A site's number counts its element's sites in the structure's order.", "Spin–orbit coupling is left out, which can move the gradients at and beside Ta. In our tests it moved some heavy elements' by next to nothing, and Bi's in Bi₂Se₃ by over half."], "caution": "Some of these results are doubtful; see the notes after them.", "structure": {"cell": {"a": 9.685, "c": 5.224}, "sites": [["Ta", "2a", 0, 0, 0], ["Al", "4f", 0.4034, 0.4034, 0], ["Al", "8i", 0.0746, 0.7309, 0], ["Al", "8i", 0.1298, 0.4563, 0], ["Al", "8j", 0.1756, 0.1756, 0.2503]], "relaxed_in": "r²SCAN", "starting_structure": "a calculated one from the Open Quantum Materials Database"}, "values": {"sites": {"Ta": {"Vzz_1e21_V_per_m2": null}, "Al1": {"Vzz_1e21_V_per_m2": -1.38, "asymmetry": 0.34, "Vzz_axis": "along c", "isotope": "27Al", "quadrupole_coupling_size_MHz": 4.88, "highest_NQR_line_MHz": 1.43}, "Al2": {"Vzz_1e21_V_per_m2": -2.25, "asymmetry": 0.3, "Vzz_axis": "at right angles to c", "isotope": "27Al", "quadrupole_coupling_size_MHz": 7.99, "highest_NQR_line_MHz": 2.35}, "Al3": {"Vzz_1e21_V_per_m2": -1.71, "asymmetry": 0.3, "Vzz_axis": "at right angles to c (towards a neighbouring Al)", "isotope": "27Al", "quadrupole_coupling_size_MHz": 6.08, "highest_NQR_line_MHz": 1.79}, "Al4": {"Vzz_1e21_V_per_m2": -2.77, "asymmetry": 0.42, "Vzz_axis": "at 43° to its shortest bond (to Al)", "isotope": "27Al", "quadrupole_coupling_size_MHz": 9.82, "highest_NQR_line_MHz": 2.85}}}, "ground_state": {"method": "r²SCAN", "program": "dft", "energy_above_hull_meV_per_atom": 106, "magnetic_order": "none"}, "notes_on_the_results": {"notes": ["In 10²¹ V/m², Vzz comes out as +0.94 (asymmetry 0.94) at Ta. That isn't given as a value, since it changes much with the k-points.", "By Löwdin's projections, Al2's p orbital along the axis of Vzz holds 0.77 electrons, and the two across it 0.67 each on average; Al3's p orbital along the axis of Vzz holds 0.74 electrons, and the two across it 0.66 each on average; Al4's p orbital along the axis of Vzz holds 0.75 electrons, and the two across it 0.65 each on average. These counts move charge from anions to cations, so they compare only between sites with like neighbours, and to about 0.03 electron. In our tests an imbalance of under 0.2 electron followed the gradient poorly.", "Where the asymmetry is near 1, Vzz's sign and axis say little."]}, "run_times": {"this_property": ["r²SCAN single point with electric field gradients, 2 runs (30 atoms): 6 s (108 k-points) and 8 s (250 k-points) on 16 vCPUs (AMD EPYC).", "r²SCAN single point (30 atoms, 180 k-points): 13 s on 16 vCPUs (AMD EPYC).", "Together these used 7.2 vCPU-minutes."]}}